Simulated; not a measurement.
{"what": "The passage of one Cs atom through graphene with no defect.", "series": ["Metals through graphene with no defect (the metal changes)", "Cs through openings in graphene (the opening changes)", "Cs through sheets with no defect (the sheet changes)"], "method": "Plane-wave PAW DFT in our DFT code, with a smooth cutoff about 390 eV, Gaussian smearing of 0.05 eV, a dipole correction and a search for lower electronic states at each minimum and top. Structures, and every value that names no other method, are from r²SCAN+rVV10 on a shifted 2×2 k-mesh, at its own lattice constant. The values of HSE06+rVV10, rev-vdW-DF2, RPBE are single points at those structures, and not their own minima or saddles. HSE06's rVV10 has our DFT code's own fitted damping. RPBE has no dispersion. Each value under energies includes the change that r²SCAN+rVV10 gave on a shifted 4×4 k-mesh. The periodic cell is neutral, with one guest, and the sheet free-standing, with no substrate, metal film or field. Energies are static, with no zero-point or thermal terms, and with collinear spin and no spin–orbit coupling.", "search": "The learned potential PET-MAD-S 1.6 proposed the structures: it dropped the atom on up to ten spots of each face (or of one, where they're alike) and put it at 16 random places in the sheet, all within 2.3 Å of the cell's middle, and relaxed 4 ways through, of which 1 had its minima relaxed in DFT. The minima and tops given here were then relaxed in r²SCAN+rVV10, with every atom free and the cell fixed, the tops by a climbing elastic band. The atom was also dropped on any of the usual sites that those lacked in r²SCAN+rVV10 itself. The path is the lowest over all those hops, which may be joined through copies by symmetry. Hops that looked far lower than the highest weren't climbed. No path was tried on which the atom stays behind in place of one of the sheet's, so a lower route may exist.", "lab_check": "The barriers are unchecked, as we found no measured one for a metal's passage through a known opening. Against related measurements, mostly on supported sheets or bulk crystals, r²SCAN+rVV10 missed two of our marks. Taking a top under the free atom's energy plus 0.3 eV as passable, it gave 4 of 5 reported outcomes (3 of them inferred with DFT's help), but not the only one that was blocked, Au at bilayer silica. For K on graphene it gave a binding 46% (0.46 eV) stronger, and a height just over 7% lower, than those on graphite, against marks of 25% and 7%. It met our marks on 6 bond lengths in graphene's holes (1.2% off on average; 4 are EXAFS fits of N-doped carbon powders) and on adatoms' sites and magnetism (5 of 6 right, but not Co's site).", "known_errors": "The search can miss a lower path or minimum. A second one, with other random starts and twice the effort, moved 5 of 58 random cases' barriers by over 0.1 eV: one down by 0.4 eV (53%), and four up by 8 to 14%. Another learned potential led DFT to a barrier over 0.1 eV lower in 2 of 27 (by 4 to 5%), and to such a deeper minimum in 1 of 28 (by 7% of its binding). Cells about twice as large moved 10 barriers by 0.05 eV on average (1.5% of their mean, but 45% of the smallest), and their binding energies by up to 7%, though the cases that depend most on the k-mesh weren't among them. In 4 cases VASP, on the same structures, differed by up to 0.02 eV in the barrier (at most 8%) and up to 0.13 eV in the binding energy (29% of that one).", "definitions": "A minimum counts if the guest has pulled none of the sheet's atoms from its place, or else only where no other was found. A landing is the lowest such one that an atom dropped from that side relaxed into, which can lie within the sheet, or at which the proposed paths stopped at over 0.5 Å from the middle on that side, if the way from there has the same top. A barrier is the path's top over that landing, so it leaves out the energy to get away again afterwards. The binding energy is the free atom's and the empty sheet's, less that of the deepest minimum that counts, which needn't lie on the path. A height is over the sheet's middle plane, as that lies about the atom. The solid metal is bcc Cs.", "empty_sheet": {"cell": "C72", "unstrained_lattice_constant_A": 2.455, "faces_are_alike": true, "widest_straight_channel_radius_to_the_nuclei_A": 1.42, "buckling_A": 0.02, "cell_moment_muB": {"r²SCAN+rVV10": 0.0, "HSE06+rVV10": 0.0, "rev-vdW-DF2": 0.0, "RPBE": 0.0}, "work_function_of_the_upper_face_eV": 4.26}, "free_atom_moment_muB": {"r²SCAN+rVV10": 1.0, "HSE06+rVV10": 1.0, "rev-vdW-DF2": 1.0, "RPBE": 1.0}, "energies": {"barrier_from_above_eV": {"r²SCAN+rVV10": 19.3, "HSE06+rVV10": 19.92, "rev-vdW-DF2": 18.45, "RPBE": 18.1}, "binding_energy_eV": {"r²SCAN+rVV10": 1.75, "HSE06+rVV10": 1.65, "rev-vdW-DF2": 1.53, "RPBE": 1.1}, "top_over_the_free_atom_eV": {"r²SCAN+rVV10": 17.55, "HSE06+rVV10": 18.27, "rev-vdW-DF2": 16.92, "RPBE": 17.0}, "deepest_minimum_over_the_solid_metal_eV": {"r²SCAN+rVV10": -0.97}, "top_over_the_solid_metal_eV": {"r²SCAN+rVV10": 18.33}}, "agreement": {"barrier_from_above": "The 4 functionals span 1.82 eV (9% of r²SCAN+rVV10's value), and agree on the sign.", "binding_energy": "The 4 functionals span 0.65 eV (37% of r²SCAN+rVV10's value), and agree on the sign.", "top_over_the_free_atom": "The 4 functionals span 1.35 eV (8% of r²SCAN+rVV10's value), and agree on the sign."}, "rates": {"about": "log₁₀ of the passages a second of an atom at the upper landing, by Arrhenius's law with an assumed, and not calculated, attempt frequency of 10¹³ per second. It leaves out getting away on the far side, and the atom's leaving by easier ways.", "at_100_C": {"r²SCAN+rVV10": -247.7, "HSE06+rVV10": -256.0, "rev-vdW-DF2": -236.2, "RPBE": -231.5, "spread_in_decades": 24.6}, "at_400_C": {"r²SCAN+rVV10": -131.5, "HSE06+rVV10": -136.1, "rev-vdW-DF2": -125.1, "RPBE": -122.5, "spread_in_decades": 13.6}}, "landing_from_above": {"height_A": 2.89, "nearest_neighbours_A": {"C": [3.24, 3.24, 3.24, 3.24, 3.24, 3.24]}, "guest_hirshfeld_moment_muB": 0.0, "guest_bader_charge_e": 0.9, "largest_move_of_a_sheet_atom_A": 0.09, "cell_moment_muB": {"r²SCAN+rVV10": 0.0, "HSE06+rVV10": 0.84, "rev-vdW-DF2": 0.0, "RPBE": 0.0}, "about_the_moments": "On so coarse a k-mesh a hybrid can give a sheet with little or no gap a false moment.", "work_function_of_the_upper_face_eV": 2.07}, "top_of_the_path": {"height_A": -0.06, "nearest_neighbours_A": {"C": [2.37, 2.38, 2.62, 2.62, 2.65, 2.65, 2.8, 2.8, 3.02, 3.04, 3.12, 3.12]}, "guest_hirshfeld_moment_muB": 0.01, "guest_bader_charge_e": 0.85, "sheet_bonds_opened": ["C–C from 1.42 to 4.43 Å", "C–C from 1.42 to 4.44 Å"], "largest_move_of_a_sheet_atom_A": 2.7, "cell_moment_muB": {"r²SCAN+rVV10": 1.0, "HSE06+rVV10": 1.0, "rev-vdW-DF2": 0.99, "RPBE": 1.0}, "work_function_of_the_upper_face_eV": 4.51, "energy_of_bending_the_sheet_alone_eV": 16.96}, "path": {"about": "From above to below, in r²SCAN+rVV10, without the finer mesh. Energies count from the landing from above, and the images' include the smearing's entropy.", "steps": [{"minimum_eV": 0.0, "height_A": 2.89, "nearest_neighbours_A": {"C": [3.24, 3.24, 3.24, 3.24, 3.24, 3.24]}}, {"hop": "climbed", "top_eV": 19.11, "images_height_A": [2.89, 2.91, 2.76, 2.43, -0.06, -2.65, -2.57, -2.86, -2.89], "images_eV": [0.0, 0.18, 6.58, 13.4, 19.13, 12.27, 1.7, 0.05, 0.0], "images_cell_moment_muB": [0.0, 0.0, 0.0, 1.0, 1.0, 1.0, 0.0, 0.0, 0.0]}, {"minimum_eV": 0.0, "height_A": -2.89, "nearest_neighbours_A": {"C": [3.24, 3.24, 3.24, 3.24, 3.24, 3.24]}}]}, "structures": {"about": "Cartesian positions in Å, from r²SCAN+rVV10, of the guest and of 24 of the sheet's atoms about its way.", "cell": [[14.728, 0.0, 0.0], [-7.364, 12.755, 0.0], [0.0, 0.0, 14.0]], "empty": ["C 0.00 1.42 0.00", "C 1.23 0.71 0.01", "C -1.23 3.54 0.00", "C 0.00 2.83 0.00", "C 2.45 -2.83 0.00", "C 1.23 -0.71 0.01", "C 2.45 -1.42 0.01", "C 2.45 1.42 0.01", "C 3.68 0.71 0.01", "C 1.23 3.54 0.00", "C 2.45 2.83 0.01", "C 3.68 -0.71 0.01", "C -3.68 0.71 0.00", "C -2.45 -2.83 0.00", "C -1.23 -3.54 0.00", "C -3.68 -0.71 0.00", "C -2.45 -1.42 0.00", "C -2.45 1.42 0.00", "C -1.23 0.71 0.00", "C -2.45 2.83 -0.01", "C 0.00 -2.83 0.01", "C 1.23 -3.54 0.00", "C -1.23 -0.71 0.00", "C 0.00 -1.42 0.01"], "landing_from_above": ["Cs 0.00 0.00 2.84", "C 0.00 1.42 -0.08", "C 1.23 0.71 -0.07", "C -1.23 3.55 -0.01", "C 0.00 2.84 -0.03", "C 2.46 -2.84 -0.01", "C 1.23 -0.71 -0.08", "C 2.46 -1.42 -0.03", "C 2.46 1.42 -0.03", "C 3.69 0.71 -0.01", "C 1.23 3.55 -0.01", "C 2.46 2.84 -0.01", "C 3.69 -0.71 -0.01", "C -3.68 0.71 -0.01", "C -2.46 -2.84 -0.01", "C -1.23 -3.55 -0.01", "C -3.69 -0.71 -0.01", "C -2.46 -1.42 -0.03", "C -2.46 1.42 -0.03", "C -1.23 0.71 -0.08", "C -2.46 2.84 -0.01", "C 0.00 -2.84 -0.03", "C 1.23 -3.55 -0.01", "C -1.23 -0.71 -0.08", "C 0.00 -1.42 -0.08"], "top_of_the_path": ["Cs -0.45 -0.76 0.34", "C 0.03 1.56 -1.14", "C 1.34 0.81 -1.13", "C -1.21 3.61 -0.54", "C 0.04 2.95 -0.83", "C 2.35 -2.75 0.20", "C 1.49 -0.58 -1.02", "C 2.45 -1.35 -0.35", "C 2.54 1.51 -0.83", "C 3.73 0.76 -0.54", "C 1.27 3.64 -0.71", "C 2.51 2.92 -0.71", "C 3.71 -0.65 -0.33", "C -3.55 0.66 0.20", "C -2.56 -3.00 0.87", "C -1.32 -3.72 0.87", "C -3.63 -0.74 0.70", "C -2.66 -1.66 1.42", "C -2.39 1.44 -0.36", "C -1.25 1.00 -1.03", "C -2.42 2.89 -0.34", "C -0.11 -3.13 1.41", "C 1.18 -3.51 0.70", "C -1.71 -1.65 2.49", "C -0.57 -2.31 2.49"]}, "run_times": ["relaxation with r²SCAN+rVV10 in our DFT code (2 atoms): 4 s on 8 vCPUs (AMD EPYC).", "starting structures, relaxed by the learned potential PET-MAD-S 1.6 (72 atoms): 62 s on 4 vCPUs (AMD EPYC).", "r²SCAN+rVV10 relaxations in our DFT code, with searches for lower electronic states, 6 runs (72 to 73 atoms): 69 to 281 s each on 16 vCPUs (AMD EPYC).", "a search for resting places and paths, by the learned potential PET-MAD-S 1.6 (73 atoms): 1,328 s on 8 vCPUs (AMD EPYC).", "r²SCAN+rVV10 climbing elastic band in our DFT code, with a search for lower electronic states at its top, 2 runs (73 atoms): 789 to 1,711 s each on 16 vCPUs (AMD EPYC).", "single points in our DFT code, with searches for lower electronic states, by r²SCAN+rVV10, rev-vdW-DF2, RPBE, 4 runs (1 to 73 atoms): 42 to 558 s each on 16 vCPUs (AMD EPYC).", "HSE06+rVV10 single point in our DFT code, started from r²SCAN+rVV10's, with searches for lower electronic states, 3 runs (1 to 73 atoms): 11 to 36 s each on one H200.", "single points in our DFT code, with searches for lower electronic states, by r²SCAN+rVV10 (72 atoms): 198 s on 16 vCPUs (AMD EPYC).", "HSE06+rVV10 single point in our DFT code, started from r²SCAN+rVV10's, with searches for lower electronic states (72 atoms): 30 s on one H100.", "r²SCAN+rVV10 relaxation of the solid metal in our DFT code (1 atoms): 24 s on 8 vCPUs (AMD EPYC)."]}